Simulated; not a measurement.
{"formula": "DyFe5P3", "space_group": "Pnma", "property": "altermagnetism and spin splitting", "method": {"name": "r²SCAN", "program": "Our DFT code and BoltzTraP2 26.3.1", "known_error": "Its classing of a given order agreed with a second analysis for all 137 antiferromagnets in our tests, and r²SCAN overstated the largest splitting by 40% in the one metal that we set against photoemission (Yang et al., arXiv:2405.12575)."}, "notes": ["The class leaves out the moments of the 4f electrons that are held in the core, and so holds only while those have no order of their own.", "The remaining notes are on the crystal's structure and ground state.", "Dy is calculated as trivalent, with its 4f electrons held in the core, so their moment and levels are left out. Its PAW file is pslibrary's, regenerated with an added f projector that was set by agreement with VASP.", "r²SCAN puts the magnetic metals Cr, Fe and Co too low in energy beside many of their compounds, so one that has been made can seem unstable, most of all where that element is among its competing phases.", "r²SCAN can give a metal moments that are too large, or that the real one lacks, and can choose the wrong order."], "structure": {"cell": {"a": 12.278, "b": 3.622, "c": 10.733}, "sites": [["Dy", "4c", 0.2078, 0.25, 0.0872], ["Fe", "4c", 0.183, 0.25, 0.7895], ["Fe", "4c", 0.19, 0.25, 0.3803], ["Fe", "4c", 0.4351, 0.25, 0.9635], ["Fe", "4c", 0.4764, 0.25, 0.2201], ["Fe", "4c", 0.4964, 0.25, 0.5894], ["P", "4c", 0.1159, 0.25, 0.5879], ["P", "4c", 0.3785, 0.25, 0.7626], ["P", "4c", 0.3797, 0.25, 0.4118]], "relaxed_in": "r²SCAN", "starting_structure": "a calculated one from the Materials Project"}, "values": {"is_altermagnet_without_4f_moments": true, "largest_spin_moment_within_a_sphere_without_4f_moments_μB": 2.91, "wave_type": "d", "mean_splitting_in_the_top_1_eV_of_filled_states_eV": 0.023, "mean_splitting_in_the_bottom_1_eV_of_empty_states_eV": 0.015, "largest_splitting_in_those_filled_states_eV": 0.136, "largest_spin_polarisation_of_a_current_percent": 6, "is_clearly_below_other_sorts_of_order": null, "best_other_order_less_best_altermagnet_meV_per_magnetic_atom": 26}, "ground_state": {"method": "r²SCAN", "program": "our DFT code", "energy_above_hull_meV_per_atom": 13, "magnetic_order_without_4f_moments": "antiferromagnetic"}, "notes_on_the_results": {"notes": ["In the calculated order, spins are parallel out to 2.77 Å, and opposed in all of the Fe3–Fe4 pairs at 2.80 Å and in all of the Fe2–Fe4 pairs at 2.84 Å. An element's sites are numbered as they come in the structure. The real crystal's pattern can be another.", "It is an altermagnet, of d-wave type. No translation or inversion takes one spin's atoms to the other's, but a twofold screw rotation does. So the two spins' bands are split, with a sign that changes across two surfaces through Γ. Of the orders that were searched, the best that isn't an altermagnet lies 53 meV per Fe higher. An order that alternates from cell to cell is no altermagnet. For each of the 7 distinct ways to double the cell, the one that is most like this order was also run, with no atom moved from this order's own relaxed structure. The lowest of those, which alternates across the (100) planes, lies 26 meV per Fe higher. The energy that is given for the best other order counts the lowest of the doubled cells too.", "The splittings leave out spin–orbit coupling, and are between each band and the same band of the other spin at its k-point. A mean splitting is over a mesh of 251 k-points that is skewed to keep off the planes where symmetry allows no splitting. The largest splitting found in the top 1 eV of the filled states is 0.14 eV, between −0.51 and −0.38 eV from the Fermi level, at a point near k = (0.33, 0.13, 0.2). Bands are paired in order of energy, which understates a splitting where they cross. By BoltzTraP2, at 300 K and with one relaxation time for both spins, a current is polarised by up to 6%, one way along [1 0 1] and the other way along [1 0 −1]. Here k is in the reciprocal axes of the conventional cell."]}, "run_times": {"this_property": ["Our DFT code, r²SCAN single point with band energies (36 atoms, 180 k-points, bands at 125 k-points, spin-polarised): 80 s on 16 vCPUs (AMD EPYC).", "BoltzTraP2, band interpolation and Boltzmann transport for one spin (36 atoms, 18 bands, 128 irreducible k-points): 3 s on 16 vCPUs (AMD EPYC).", "Our DFT code, r²SCAN single point, 8 runs (spin-polarised): from 69 s to 7.2 min (both of those: 72 atoms, 48 k-points) on 16 vCPUs, summing to 32 min.", "Together these used 8.8 vCPU-hours."]}}